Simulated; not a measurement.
{"step": "SiH(CH3)3* → SiH(CH3)2* + CH3*", "covered_by": "acac*, 5 in the cell, or 3.1 a nm²", "abbreviations": {"acac": "acetylacetonate, C5H7O2"}, "face": "Ir(111)", "about": "Part of a network of reactions for the thermal atomic layer deposition of Ir on itself. The slab was cut from the crystal at rev-vdW-DF2's lattice (a = 3.859 Å), and is 11.1 Å thick, with its lowest 67% of atoms held. In rev-vdW-DF2's tests of this slab with Cl, CO and an adatom, a finer k-mesh than the energies' moved an energy of adsorption by up to 0.02 eV (1.0%), a wider cell (where the site was the same) by 0.05 eV (2.3%), and more held layers by 0.06 eV (2.9%), where the percentages are of those energies' mean size.", "method": "Plane-wave PAW DFT in our DFT code. rev-vdW-DF2 made the structures and vibrations, from starts that learned potentials proposed, and r²SCAN+rVV10, optB88-vdW and RPBE are single points on those structures. optB88-vdW is close kin to rev-vdW-DF2, so their agreement shows little. RPBE has no dispersion, so it binds large fragments too weakly, to the slab and to each other. A star marks what is adsorbed. Energies are electronic, with no zero-point energy unless they say so. PET-MAD ran with D3 dispersion. The slab is Ir150, with its lowest 100 atoms held, in a cell of 1.61 nm² by 32.5 Å, with a dipole correction. Its k-mesh is 2×2 shifted for structures and 3×3 shifted for energies, which are extrapolated from a Gaussian smearing of 0.2 eV. Each energy had a search for lower electronic states. rev-vdW-DF2's also tested for a magnet, and the other methods have spin only where it found one. In a bond or a structure the slab's atoms are marked (s) and the layer's (l), and z is from the slab's highest atom under the layer alone. Atoms count as bonded within 1.22 times the sum of their covalent radii plus 0.1 Å, and hollows of different stacking aren't told apart. Wavenumbers are with the slab held still, so by the reduced mass the stretch of a bond to one of its atoms is too low, by up to about half where that atom is much the lighter. The layer is held still too, so the stretch of a heavy atom's bond to one of its light atoms can be several times too low. The layer's copies are spectators, and whatever the equation names is added to them. Every structure has that same count, which stay whole on the slab but are arranged anew, and its energy is taken against the layer alone, as its own search arranged it, which needn't be the lowest way. What is added can squeeze the spectators into the rest of a small cell, which can cost more than on a wide face at this coverage. Only a metal atom that is added, bare or in a complex, may bond to spectators, and not if one of its ligands is their like. Any other bond to one counts as another species, and so as another step. Whether such a layer would form, or last at a process's temperature, isn't tested here. Each reactant and product is at its lowest found, in a cell of its own with the whole layer. But SiH(CH3)3* was sought by landing the free molecule, so a lower form may lie behind a barrier. A path may pass through such a form, and the values still count from the given one.", "the_layer_alone_in_rev-vdW-DF2": {"copies_by_their_bonds": {"C to 1 Ir; O to 1 Ir (×2)": 3, "C to 1 Ir (×2); O to 1 Ir (×2)": 2}}, "search": "The learned potential PET-MAD began 18 scans and 40 guesses with the bonds half made, tried tops in 64 further arrangements of the spectators, and refined the lowest. DFT tried 1 of its lowest paths, and a lower one may exist. Moves between sites, of the spectators too, are taken to be faster than the step.", "known_errors": ["Against 15 barriers of small molecules on Ru, Rh, Ir and NiAl, derived from measurements (three are those of functionals that match molecular beams, one of them RPBE), the mean absolute error was 0.41 eV (46% of the mean size) in rev-vdW-DF2, 0.50 (55%) in r²SCAN+rVV10, 0.35 (39%) in optB88-vdW and 0.16 (18%) in RPBE. On average rev-vdW-DF2 put the 7 from the gas 0.56 eV (77%) too low, the 5 splittings on the surface 0.29 eV (31%) too low and the 3 recombinations 0.28 eV (22%) too high. In rev-vdW-DF2, 29 differences between them of over 0.2 eV (0.87 on average) were 58% off, and 86% had the right sign. So rev-vdW-DF2 missed our pass mark (0.2 eV and 25%, with differences under 50% off and 85% right in sign). RPBE met it. Trends between faces are barely tested. No measured case had a halogen, a precursor or a large ligand, or was on Mo or a silicide.", "That check is of clean faces. Among spectators only two values were checked, water's binding among O on Ru and CO's barrier to burning among O on Rh (with 0.44 of a layer, against the measured 0.5), and the mean absolute error was 0.18 eV (20% of the mean size) in rev-vdW-DF2, 0.33 (37%) in r²SCAN+rVV10, 0.18 (21%) in optB88-vdW and 0.27 (30%) in RPBE. These are too few for a pass.", "A lower arrangement may exist. A fragment that is no step's reactant has seldom had such a start.", "Of 161 random states and tops on covered faces, a search twice as long from another seed found one lower by over 0.1 eV for 29 (18%), by 1.12 eV at most, and only a higher one for 25. It found one for 1 of the 2 that had none.", "In 14 random cases with no spin in the narrower cells, VASP's r²SCAN+rVV10 gave the saddles' heights over their two ends within 0.008 eV of this program's on average (1.0% of their mean size), and 0.04 eV at worst."], "outcome": "The top is a saddle that was converged on DFT's forces, with a negative curvature along its mode. DFT relaxations from its two sides gave the structures before and after it. Those could stop at 0.05 eV/Å, so either may be a shelf and no true minimum.", "top_above_the_reactants_eV": {"covered": {"rev-vdW-DF2": 2.6, "r²SCAN+rVV10": 2.62, "optB88-vdW": 2.64, "RPBE": 3.51, "range": "0.91 eV, 32% of their mean size (0.04 eV without RPBE)"}, "clean": {"rev-vdW-DF2": 0.99, "r²SCAN+rVV10": 1.01, "optB88-vdW": 1.06, "RPBE": 1.37}}, "top_above_the_free_molecule_eV": {"covered": {"rev-vdW-DF2": 2.27, "r²SCAN+rVV10": 2.22, "optB88-vdW": 2.16, "RPBE": 3.82, "range": "1.66 eV, 63% of their mean size (0.11 eV without RPBE)", "signs": "agree"}, "clean": {"rev-vdW-DF2": 0.55, "r²SCAN+rVV10": 0.45, "optB88-vdW": 0.52, "RPBE": 1.71}}, "rates": {"about": "By transition-state theory, at kT/h over the highest in free energy of the top and the two sides, with no tunnelling, diffusion or count of equivalent paths. Where two fragments meet, a constant is per site, and is to be multiplied by both coverages. The adsorbate's atoms vibrate harmonically on a rigid slab, with imaginary modes and those under 50 cm⁻¹ raised to that, which understates the entropy of what is loosely bound. They leave out the layer's own vibrations and the entropy of its arrangements. The products apart have no energy here, so no rise to them is counted.", "°C": [200, 300, 400], "forward": {"rev-vdW-DF2_zero_point_change_to_the_top_eV": -0.05, "rev-vdW-DF2_prefactor_over_the_top_at_300_°C_per_s": "3.0e+11", "log10_rate_constant_per_s": {"rev-vdW-DF2": [-15.7, -11.0, -7.6], "r²SCAN+rVV10": [-15.9, -11.1, -7.7], "optB88-vdW": [-16.2, -11.3, -7.9], "RPBE": [-25.4, -18.9, -14.4], "range": [9.7, 7.9, 6.8], "range_without_RPBE": [0.5, 0.3, 0.3]}}, "from_the_gas": {"about": "Of an ideal gas that is trapped at every collision, and then either leaves or takes this step, on 15 sites a nm². It assumes a free way to where the path begins, which may be a ready hole in the layer, so the real chance may be orders of magnitude lower.", "collisions_per_site_and_s_at_10_Pa": [9400.0, 8500.0, 7900.0], "log10_chance_per_collision_if_the_way_in_is_free": {"rev-vdW-DF2": [-28.6, -24.3, -21.2], "r²SCAN+rVV10": [-28.1, -23.9, -20.8], "optB88-vdW": [-27.5, -23.3, -20.4], "RPBE": [-45.2, -38.0, -32.8], "range": [17.7, 14.7, 12.4], "range_without_RPBE": [1.1, 1.0, 0.8]}}}, "in_rev-vdW-DF2": {"apart": {"SiH(CH3)3*": "it lies clear of the slab", "CH3*": "C to 1 Ir"}, "along_the_path": {"before": {"eV_against_the_top_on_the_structures_mesh": -2.64, "parting_C1–Si5_Å": 1.88, "bonded": "it lies clear of the slab"}, "top": {"eV_against_the_top_on_the_structures_mesh": 0.0, "parting_C1–Si5_Å": 2.8, "bonded": "C to 1 Ir"}, "after": {"eV_against_the_top_on_the_structures_mesh": -0.18, "parting_C1–Si5_Å": 3.78, "bonded": "C to 1 Ir"}}, "at_the_top": {"bonds_to_the_slab_Å": {"C1–Ir(s)": [2.26]}, "own_bonds_Å": {"Si5–H6": 1.5, "Si5–C7": 1.89, "Si5–C11": 1.9}, "bader_charge_e": -0.02, "bader_charges_e": {"C1": -0.24, "Si5": 2.09, "C7": -0.7, "C11": -0.68}, "work_function_eV": {"the_layer_alone": 3.31, "with_it": 3.15}, "moment_of_the_cell_μB": 0.56, "wavenumbers_cm-1": "381i 66 78 106 118 124 156 171 200 210 237 270 372 545 611 631 668 712 759 799 828 835 864 874 1218 1225 1363 1373 1399 1405 1408 1419 2093 2905 2923 2930 2996 3003 3026 3035 3056 3094", "to_the_nearest_spectators_Å": ["H2–O(l) 1.97", "Si5–H(l) 2.55", "Si5–H(l) 2.71"], "structure_Å": "C1 0.00 0.00 2.15; H2 0.43 0.97 2.42; H3 0.62 -0.88 2.33; H4 -1.06 -0.15 2.38; Si5 -0.05 0.35 4.93; H6 -1.49 0.78 4.97; C7 1.12 1.78 5.34; H8 1.45 2.31 4.44; H9 2.01 1.39 5.86; H10 0.63 2.50 6.01; C11 0.17 -0.98 6.27; H12 0.14 -0.49 7.26; H13 1.13 -1.51 6.19; H14 -0.64 -1.73 6.24; Ir(s) 0.09 0.42 -0.06; O(l) 0.99 2.78 1.89; H(l) 2.18 -0.65 4.19; H(l) -0.49 -2.08 3.80"}}, "notes": ["Some of the clean face's values are from a cell of another width.", "In RPBE the reactant lies above the free molecule at this structure, so barriers and rates from that state mean little there."], "doubts": ["Some of these results are doubtful; see the notes after them."], "notes_on_the_results": {"doubts": ["On PET-MAD 38 of 112 starts of SiH(CH3)3* on the clean face broke up, so it may split as it lands. Its state is only the lowest that stayed whole.", "Past the top one product has yet to bond to the surface. DFT didn't follow the rest of the way, so the barrier may be too low."]}, "run_times": ["a search for a fragment's layers with the learned potential PET-MAD (276 atoms): 7,503 s on 16 vCPUs (AMD EPYC).", "anneals by molecular dynamics, and relaxations with a learned potential, and not DFT (220 atoms): 168 s on one shared H100.", "relaxations with a learned potential, and not DFT (220 atoms): 5 s on one shared H100.", "rev-vdW-DF2 relaxation of a slab in our DFT code, 5 runs (220 atoms): 433 to 1,521 s each on 16 vCPUs (AMD EPYC, Intel Xeon).", "a run of our DFT code that needed more memory, 2 runs (220 atoms): 724 to 953 s each on 32 vCPUs (AMD EPYC).", "rev-vdW-DF2 single point on a slab in our DFT code, with a search for lower electronic states, 2 runs (220 atoms): 611 to 925 s each on 60 vCPUs (AMD EPYC, Intel Xeon).", "a search for a fragment's poses with the learned potential PET-MAD (164 atoms): 947 s on 16 vCPUs (Intel Xeon).", "a search for a step's saddles with the learned potential PET-MAD, 2 runs (164 to 234 atoms): 6,415 to 6,646 s each on 16 vCPUs (AMD EPYC, Intel Xeon).", "a search for a fragment's poses among spectators with the learned potential PET-MAD (234 atoms): 1,368 s on 16 vCPUs (Intel Xeon).", "rev-vdW-DF2 search for a saddle and its ends in our DFT code, with the learned potential PET-MAD choosing the steps (234 atoms): 3,272 s on 16 vCPUs (AMD EPYC).", "r²SCAN+rVV10 single point on a slab in our DFT code, with a search for lower electronic states, 4 runs (220 to 234 atoms): 615 to 1,717 s each on 32 vCPUs (AMD EPYC, Intel Xeon).", "optB88-vdW single point on a slab in our DFT code, with a search for lower electronic states, 4 runs (220 to 234 atoms): 180 to 1,062 s each on 32 vCPUs (AMD EPYC, Intel Xeon).", "RPBE single point on a slab in our DFT code, with a search for lower electronic states, 4 runs (220 to 234 atoms): 160 to 730 s each on 32 vCPUs (AMD EPYC, Intel Xeon).", "rev-vdW-DF2 single point on a slab in our DFT code, with a search for lower electronic states, 2 runs (220 atoms): 171 to 237 s each on 16 vCPUs (Intel Xeon).", "rev-vdW-DF2 single point on a slab in our DFT code, with a search for lower electronic states, 2 runs (234 atoms): 1,351 to 1,731 s each on 32 vCPUs (AMD EPYC).", "rev-vdW-DF2 force constants of an adsorbate by finite differences in our DFT code, 3 runs (234 atoms): 1,740 to 3,471 s each on 16 vCPUs (AMD EPYC, Intel Xeon).", "rev-vdW-DF2 search for a saddle and its ends in our DFT code, with the learned potential PET-MAD choosing the steps (234 atoms): 4,130 s on 32 vCPUs (AMD EPYC).", "rev-vdW-DF2 force constants of an adsorbate by finite differences in our DFT code, 3 runs (234 atoms): 1,734 to 5,388 s each on 32 vCPUs (AMD EPYC, Intel Xeon)."]}